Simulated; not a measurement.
{"formula": "Tl5CoCl8", "space_group": "I-4m2", "property": "electric field gradients and quadrupole couplings", "method": {"name": "r²SCAN+U+rVV10 (U = 2.3 eV on Co)", "program": "dft", "known_error": "In our tests on 74 crystals, none a known magnet or with a U, 83 quadrupole couplings lay typically 10% from the measured ones, but small ones can be far off, and in four salts with nearly degenerate d orbitals Fe's Mössbauer splittings were mostly 1.6 to 3 times too large."}, "notes": ["The gradients are for atoms at rest. Vzz is the tensor's principal value of largest size. A coupling is the size of eQVzz/h, for the isotope's tabulated quadrupole moment Q (Stone, IAEA, INDC(NDS)-0833, 2021). A site's number counts its element's sites in the structure's order.", "Spin–orbit coupling is left out, which can move the gradients at and beside Tl. In our tests it moved some heavy elements' by next to nothing, and Bi's in Bi₂Se₃ by over half.", "We haven't compared a gradient at Tl1 and Tl2 with measurement, so the known error doesn't cover it.", "The gradients are those of the magnetic state, whose order, uneven filling of the orbitals or slight distortion can give a site a gradient or an asymmetry that the structure's symmetry forbids. Where it makes a site's atoms differ, the largest is given. An NQR line leaves out the hyperfine field of that order, which would split it.", "The remaining notes are on the crystal's structure and ground state.", "In our tests on five chlorides and bromides, the gap in r²SCAN with a U was up to 1.5 eV too narrow.", "r²SCAN+U+rVV10 can choose the wrong magnetic order, or give one to a crystal that really has none.", "With a U, an order of the d orbitals can distort a crystal far more than it really does."], "caution": "The crystal's structure or ground state is in some doubt; see the notes after the results.", "structure": {"cell": {"a": 8.704, "c": 12.528}, "sites": [["Tl", "2a", 0, 0, 0], ["Tl", "8i", 0.2415, 0, 0.3773], ["Co", "2c", 0, 0.5, 0.25], ["Cl", "8i", 0.2802, 0, 0.1423], ["Cl", "8i", 0.3011, 0, 0.644]], "relaxed_in": "r²SCAN+U+rVV10 (U = 2.3 eV on Co)", "starting_structure": "a calculated one from the Alexandria database"}, "values": {"sites": {"Tl1": {"Vzz_1e21_V_per_m2": -0.97, "asymmetry": 0.0}, "Tl2": {"Vzz_1e21_V_per_m2": -9.45, "asymmetry": 0.06}, "Co": {"Vzz_1e21_V_per_m2": 16.2, "asymmetry": 0.05, "isotope": "59Co", "quadrupole_coupling_size_MHz": 165, "highest_NQR_line_MHz": 35.2}, "Cl1": {"Vzz_1e21_V_per_m2": -0.141, "asymmetry": 0.11, "Vzz_axis": "at 49° to its shortest bond (to Tl)", "isotope": "35Cl", "quadrupole_coupling_size_MHz": 0.279, "highest_NQR_line_MHz": 0.14}, "Cl2": {"Vzz_1e21_V_per_m2": 11.8, "asymmetry": 0.22, "Vzz_axis": "towards a neighbouring Co", "isotope": "35Cl", "quadrupole_coupling_size_MHz": 23.3, "highest_NQR_line_MHz": 11.7}}}, "ground_state": {"method": "r²SCAN+U+rVV10", "program": "dft", "energy_above_hull_meV_per_atom": 152, "magnetic_order": "antiferromagnetic"}, "notes_on_the_results": {"notes": ["By Löwdin's projections, Cl1's p orbital along the axis of Vzz holds 1.80 electrons, and the two across it 1.81 each on average; Cl2's p orbital along the axis of Vzz holds 1.70 electrons, and the two across it 1.89 each on average. These counts move charge from anions to cations, so they compare only between sites with like neighbours, and to about 0.03 electron. In our tests an imbalance of under 0.2 electron followed the gradient poorly.", "The remaining notes are on the crystal's structure and ground state.", "The crystal's relaxation began in space group F-43m with 14 atoms in the primitive cell, and didn't keep that symmetry.", "The electrons with a U may settle in several states, and this is the lowest that a search found in this cell."]}, "run_times": {"this_property": ["r²SCAN+U+rVV10 single point with electric field gradients (28 atoms, 54 k-points, spin-polarised): 4.6 min on 16 vCPUs (Intel Xeon).", "r²SCAN+U+rVV10 single point (28 atoms, 54 k-points, spin-polarised): 3.5 min on 16 vCPUs (Intel Xeon).", "Together these used 2.2 vCPU-hours."]}}